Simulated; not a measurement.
{"material": "amorphous SiO₂/largely crystalline HfO₂ with an oxide layer of Mo", "family": "dipole layers between amorphous silica and largely crystalline hafnia", "design": {"dopant": "Mo", "codopant": null, "share": 50}, "added_cations_1e14_per_cm2": {"Mo": 7.26}, "method": "Learned potentials made this structure. NEP89 quenched the two films, and PET-MAD relaxed them, and then, with every mass set to 25 u, melted the middle of the stack at 5000 K, held it at 3200 K for 4.5 ps, cooled it to 1400 K in 9 ps and then to 100 K, and relaxed it. r²SCAN at 500 eV (PAW, Γ point, dipole correction) then relaxed it for up to 12 steps, towards 0.12 eV/Å. Atoms tagged 0 stayed where the potentials put them, and those tagged 2 moved as one body. The undoped stacks' and crystalline oxides' values were calculated beforehand in the DFT code, with the same PAW files. A threshold shift is the vacuum step of a blank, which is the same stack with a layer of HfO₂, less this stack's.", "check_against_measurements": "This method missed its check: for six elements, differences between mean shifts were 0.32 V off, where 0.25 was allowed and predicting no change gives 0.44. That supports a large change's direction, and not its size. The other quantities are unchecked. No measured shift was compared for Mo.", "limits": "There is no silicon channel, gate metal or fixed charge, and the layer was put at the interface by hand. The potentials have no explicit long-range electrostatics. PET-MAD's energies favour large dipoles more than r²SCAN's do, so it probably exaggerates differences between layers. The slab's free faces can set its gap. The melt's height is fixed by an assumed volume for each oxide, which the added thickness mostly repeats.", "note": "This is one small glass. Its step scatters from glass to glass by 0.6 to 1.2 V, depending on the layer, so only the mean of many is a prediction. A state's shares are as the DFT code divides it among the atoms, and another division would give other shares.", "zero_of_the_shifts": "The blank only adds HfO₂ to HfO₂, which should shift nothing, yet its vacuum step lies 0.26 ± 0.05 V from that of the stack with no layer, for an unknown cause. So the zero of these shifts is unsure by about that much, and those from the blank were mostly more negative than the measured ones. This layer's mean shift is negative from the blank and positive from the stack with no layer, so the calculation doesn't show which way it moves a threshold.", "threshold_shift_of_all_cells_V": {"mean": -0.252, "standard_error": 0.083, "cells": 124, "mean_from_the_stack_with_no_layer": 0.008}, "r2SCAN": {"vacuum_step_hafnia_less_silica_eV": -2.29, "slab_gap_eV": 2.096, "highest_filled_state_shares": {"Si": 0.02, "O": 0.97, "Hf": 0.0, "Mo": 0.01}, "lowest_empty_state_shares": {"Si": 0.0, "O": 0.36, "Hf": 0.06, "Mo": 0.59}, "threshold_shift_V": 0.507, "largest_force_left_eV_per_angstrom": 0.057, "dopants": {"Mo": {"effective_coordination_number": 4.1, "oxygen_bond_angstrom": 1.799, "share_of_its_oxygens_on_Si": 0.27, "share_of_its_oxygens_on_Hf": 0.46}}, "Si_O_Si_bridges": 42, "oxygens_on_one_Si": 12, "O_O_bonds": 0}, "structure_from_the_learned_potentials": {"cell_angstrom": [10.5, 10.5, 31.0], "elements": "Si Si Si O O Si O Si O O O O O Si O Si O Si O O O Si O O Si O O O O O Si Si Si O Si Si O Si O O O O Si O Si O O O O O Si Si O O O Si Si O O O Si O O Si O O O O O O O O O O Hf O Hf Hf Hf O O Hf O O O O O O Hf Hf O Hf Hf O O Hf Hf O O Hf Hf Hf O O O Hf O Hf O Hf Hf O O O O O Hf O O Hf O O O O O O O O O O Hf O O O O O Hf O O Hf O O O Hf Mo O Mo Mo O O O O O O Mo O O O O O Mo O O O O O O O O O Mo O O Mo Mo O", "tags": "01111111100001010101110111110010001100111110011111000000000100001001011121112222112112211221212212122121211122121112112211112121121122212122222111111111111111111111111111111111", "positions_angstrom": [[6.223, 4.49, 6.577], [5.921, 4.588, 9.573], [8.488, 4.917, 11.448], [10.409, 3.492, 16.403], [8.742, 8.603, 11.229], [0.916, 5.469, 10.656], [1.626, 3.362, 14.261], [9.985, 9.515, 11.888], [1.215, 4.789, 9.224], [4.187, 0.811, 5.927], [7.568, 8.087, 6.028], [6.368, 3.982, 8.105], [7.666, 4.291, 5.829], [6.721, 9.512, 14.617], [9.73, 7.758, 7.51], [0.375, 4.974, 16.868], [4.166, 2.169, 8.121], [9.077, 2.053, 10.943], [9.373, 4.705, 7.764], [8.569, 3.311, 11.924], [1.483, 4.741, 11.97], [7.132, 8.719, 11.568], [4.89, 8.663, 6.382], [6.923, 8.841, 13.168], [9.467, 7.088, 13.498], [4.948, 5.896, 9.403], [6.052, 7.636, 11.019], [6.721, 10.051, 10.772], [3.679, 10.112, 8.22], [10.27, 10.38, 7.237], [7.4, 0.088, 9.402], [9.988, 9.17, 8.251], [6.169, 7.696, 6.837], [6.127, 0.39, 8.402], [5.153, 7.49, 9.667], [4.546, 2.308, 11.344], [9.416, 6.224, 5.48], [9.2, 7.764, 5.975], [10.083, 2.876, 10.004], [2.965, 2.402, 11.837], [5.134, 9.446, 15.052], [1.032, 9.354, 11.315], [1.857, 8.446, 10.139], [8.571, 9.499, 8.928], [10.389, 3.931, 8.776], [3.57, 8.168, 9.91], [7.969, 1.541, 9.859], [7.214, 4.998, 10.455], [9.772, 5.362, 10.55], [9.607, 0.652, 11.704], [9.216, 4.729, 6.134], [3.746, 9.859, 6.6], [6.428, 7.874, 8.461], [5.076, 3.48, 5.972], [2.205, 9.547, 6.06], [0.645, 10.102, 5.904], [0.906, 2.618, 6.234], [0.977, 9.071, 8.871], [0.717, 1.18, 5.432], [5.08, 3.525, 10.465], [3.995, 2.358, 6.501], [5.842, 6.102, 6.539], [2.51, 2.918, 6.109], [4.596, 0.791, 8.883], [4.473, 0.962, 10.447], [0.59, 2.769, 7.854], [10.373, 3.712, 5.558], [1.396, 6.984, 10.579], [10.183, 8.895, 5.209], [3.562, 7.748, 16.834], [5.401, 2.039, 12.69], [7.012, 0.647, 14.462], [9.786, 4.639, 23.969], [2.444, 2.293, 17.16], [4.078, 1.877, 18.031], [1.041, 4.797, 18.32], [1.038, 0.504, 24.262], [6.286, 8.412, 25.359], [2.782, 3.166, 25.361], [6.286, 9.886, 23.97], [7.667, 3.205, 21.212], [1.04, 5.112, 20.228], [6.286, 1.914, 23.776], [2.892, 6.114, 20.13], [4.541, 8.486, 21.927], [4.534, 1.869, 25.734], [1.036, 1.874, 25.734], [6.352, 0.419, 20.167], [6.309, 1.757, 21.679], [9.786, 3.168, 25.361], [2.788, 9.889, 23.976], [9.648, 7.591, 21.726], [6.283, 3.164, 25.361], [0.982, 8.52, 21.626], [1.036, 7.122, 25.735], [9.789, 8.417, 25.363], [4.57, 9.827, 20.331], [2.786, 1.916, 23.776], [5.898, 8.301, 19.841], [4.536, 0.502, 24.261], [4.534, 5.75, 24.255], [7.656, 9.277, 19.599], [6.289, 7.162, 23.772], [4.479, 5.948, 22.146], [8.032, 1.869, 25.732], [9.694, 1.954, 21.509], [7.799, 8.476, 21.579], [2.917, 1.967, 21.611], [8.037, 7.119, 25.728], [1.035, 5.755, 24.258], [6.172, 7.201, 21.642], [1.032, 4.316, 25.788], [5.3, 1.705, 16.373], [4.683, 3.559, 18.8], [8.047, 7.856, 18.215], [4.535, 4.31, 25.782], [1.1, 2.031, 15.786], [2.816, 8.887, 20.109], [9.792, 1.918, 23.778], [2.787, 8.414, 25.361], [7.867, 0.01, 17.987], [3.477, 1.126, 19.88], [8.199, 4.572, 18.816], [8.119, 0.832, 22.158], [8.034, 4.312, 25.784], [8.044, 6.035, 22.164], [9.788, 9.889, 23.974], [9.645, 9.191, 20.175], [7.825, 2.6, 17.235], [6.285, 4.636, 23.969], [2.775, 7.42, 21.693], [0.457, 6.474, 13.472], [4.538, 7.117, 25.728], [2.785, 7.166, 23.774], [9.797, 7.168, 23.775], [4.763, 3.123, 21.632], [8.035, 5.751, 24.257], [1.023, 1.171, 21.923], [2.783, 4.638, 23.973], [8.036, 0.5, 24.261], [4.538, 9.559, 25.786], [8.035, 9.561, 25.787], [1.038, 9.564, 25.791], [4.356, 4.665, 20.391], [5.723, 1.975, 14.622], [4.515, 10.17, 18.064], [2.651, 1.18, 13.216], [8.219, 4.839, 20.455], [10.027, 0.941, 16.447], [4.535, 0.613, 22.124], [10.218, 8.71, 16.519], [1.081, 6.056, 22.128], [8.69, 6.896, 14.884], [8.494, 6.104, 12.565], [8.899, 1.43, 17.761], [1.101, 10.468, 18.589], [3.326, 5.658, 13.789], [9.662, 6.044, 17.042], [3.687, 1.792, 14.555], [3.298, 10.204, 12.748], [8.902, 7.696, 16.591], [2.515, 10.181, 16.017], [9.644, 6.215, 20.237], [9.483, 1.675, 19.507], [2.393, 3.668, 20.753], [1.386, 5.516, 15.706], [6.443, 3.47, 14.712], [7.565, 8.912, 15.814], [1.052, 0.89, 13.926], [6.34, 5.51, 20.383], [0.975, 9.092, 19.574], [9.843, 8.715, 13.321], [10.008, 3.89, 21.027], [1.735, 5.136, 13.865], [3.942, 9.348, 16.495], [0.913, 7.666, 18.656]]}, "structure_after_r2SCAN": {"cell_angstrom": [10.5, 10.5, 31.0], "elements": "Si Si Si O O Si O Si O O O O O Si O Si O Si O O O Si O O Si O O O O O Si Si Si O Si Si O Si O O O O Si O Si O O O O O Si Si O O O Si Si O O O Si O O Si O O O O O O O O O O Hf O Hf Hf Hf O O Hf O O O O O O Hf Hf O Hf Hf O O Hf Hf O O Hf Hf Hf O O O Hf O Hf O Hf Hf O O O O O Hf O O Hf O O O O O O O O O O Hf O O O O O Hf O O Hf O O O Hf Mo O Mo Mo O O O O O O Mo O O O O O Mo O O O O O O O O O Mo O O Mo Mo O", "tags": "01111111100001010101110111110010001100111110011111000000000100001001011121112222112112211221212212122121211122121112112211112121121122212122222111111111111111111111111111111111", "positions_angstrom": [[6.223, 4.49, 6.577], [5.955, 4.604, 9.58], [8.486, 4.942, 11.512], [10.711, 3.55, 16.857], [8.739, 8.651, 11.263], [0.921, 5.492, 10.693], [1.598, 3.396, 14.373], [10.008, 9.542, 11.9], [1.179, 4.814, 9.252], [4.187, 0.811, 5.927], [7.568, 8.087, 6.028], [6.368, 3.982, 8.105], [7.666, 4.291, 5.829], [6.87, 9.7, 14.666], [9.73, 7.758, 7.51], [0.562, 5.147, 17.023], [4.166, 2.169, 8.121], [9.086, 2.076, 10.962], [9.373, 4.705, 7.764], [8.571, 3.324, 11.953], [1.528, 4.76, 11.998], [7.133, 8.798, 11.611], [4.89, 8.663, 6.382], [6.934, 8.974, 13.221], [9.476, 7.113, 13.546], [4.984, 5.915, 9.449], [6.066, 7.705, 11.05], [6.74, 10.116, 10.788], [3.679, 10.112, 8.22], [10.27, 10.38, 7.237], [7.413, 0.108, 9.396], [9.988, 9.17, 8.251], [6.169, 7.696, 6.837], [6.127, 0.39, 8.402], [5.18, 7.512, 9.688], [4.566, 2.319, 11.332], [9.416, 6.224, 5.48], [9.2, 7.764, 5.975], [10.081, 2.927, 10.031], [2.998, 2.409, 11.868], [5.303, 9.713, 15.223], [1.054, 9.37, 11.317], [1.877, 8.455, 10.137], [8.571, 9.499, 8.928], [10.389, 3.931, 8.776], [3.591, 8.192, 9.912], [8.009, 1.553, 9.852], [7.248, 5.01, 10.47], [9.787, 5.433, 10.679], [9.645, 0.684, 11.728], [9.216, 4.729, 6.134], [3.746, 9.859, 6.6], [6.428, 7.874, 8.461], [5.076, 3.48, 5.972], [2.205, 9.547, 6.06], [0.645, 10.102, 5.904], [0.906, 2.618, 6.234], [0.977, 9.071, 8.871], [0.717, 1.18, 5.432], [5.106, 3.535, 10.464], [3.995, 2.358, 6.501], [5.842, 6.102, 6.539], [2.51, 2.918, 6.109], [4.596, 0.791, 8.883], [4.475, 0.969, 10.447], [0.59, 2.769, 7.854], [10.373, 3.712, 5.558], [1.44, 6.994, 10.604], [10.183, 8.895, 5.209], [3.757, 8.209, 17.128], [5.424, 2.045, 12.678], [7.154, 0.824, 14.448], [10.097, 5.209, 24.068], [2.813, 2.723, 17.234], [4.444, 2.394, 18.105], [1.323, 5.25, 18.435], [1.348, 1.074, 24.361], [6.597, 8.982, 25.458], [3.093, 3.736, 25.46], [6.597, 10.456, 24.069], [8.008, 3.74, 21.393], [1.354, 5.646, 20.315], [6.596, 2.484, 23.875], [3.201, 6.653, 20.225], [4.856, 9.028, 22.033], [4.845, 2.439, 25.833], [1.347, 2.444, 25.833], [6.659, 0.94, 20.258], [6.634, 2.277, 21.773], [10.096, 3.738, 25.46], [3.098, 10.459, 24.074], [9.961, 8.108, 21.814], [6.594, 3.734, 25.46], [1.289, 9.071, 21.723], [1.347, 7.692, 25.834], [10.1, 8.987, 25.462], [4.89, 10.358, 20.439], [3.097, 2.486, 23.875], [6.198, 8.82, 19.93], [4.846, 1.072, 24.36], [4.844, 6.32, 24.354], [7.981, 9.754, 19.616], [6.6, 7.732, 23.871], [4.786, 6.493, 22.237], [8.342, 2.439, 25.831], [9.997, 2.48, 21.544], [8.113, 8.993, 21.642], [3.23, 2.507, 21.687], [8.348, 7.689, 25.827], [1.346, 6.325, 24.357], [6.486, 7.744, 21.734], [1.343, 4.886, 25.887], [5.521, 2.047, 16.378], [4.995, 4.105, 18.866], [8.376, 8.3, 18.283], [4.845, 4.88, 25.881], [1.464, 2.093, 15.945], [3.121, 9.412, 20.209], [10.103, 2.488, 23.877], [3.097, 8.984, 25.46], [8.242, 0.56, 18.122], [3.8, 1.658, 19.963], [8.469, 4.933, 18.959], [8.439, 1.36, 22.256], [8.345, 4.882, 25.883], [8.362, 6.571, 22.272], [10.099, 10.459, 24.073], [9.958, 9.691, 20.263], [8.079, 3.011, 17.147], [6.596, 5.206, 24.068], [3.09, 7.956, 21.786], [0.453, 6.47, 13.51], [4.848, 7.687, 25.827], [3.095, 7.736, 23.873], [10.107, 7.738, 23.874], [5.098, 3.654, 21.686], [8.345, 6.321, 24.356], [1.338, 1.721, 22.007], [3.094, 5.208, 24.072], [8.346, 1.07, 24.36], [4.849, 10.129, 25.885], [8.345, 10.131, 25.886], [1.349, 10.134, 25.89], [4.67, 5.191, 20.465], [5.855, 2.151, 14.584], [4.786, 10.635, 18.173], [2.813, 1.211, 13.291], [8.533, 5.348, 20.568], [10.26, 1.167, 16.47], [4.845, 1.159, 22.226], [10.474, 8.798, 16.42], [1.367, 6.622, 22.212], [8.754, 7.005, 14.975], [8.462, 6.111, 12.666], [9.265, 1.99, 17.749], [1.371, 10.959, 18.647], [3.352, 5.647, 13.815], [9.816, 6.213, 17.132], [3.81, 1.956, 14.621], [3.477, 10.226, 12.866], [9.107, 7.883, 16.626], [2.667, 10.598, 16.221], [9.915, 6.713, 20.308], [9.791, 2.251, 19.552], [2.718, 4.221, 20.867], [1.438, 5.576, 15.734], [6.558, 3.651, 14.509], [7.779, 9.133, 15.835], [1.258, 0.906, 14.049], [6.676, 6.033, 20.493], [1.282, 9.601, 19.673], [9.876, 8.732, 13.33], [10.334, 4.428, 21.145], [1.754, 5.152, 13.881], [4.137, 9.775, 16.677], [1.195, 8.142, 18.807]]}, "run_times": ["melt and quench of 2 cells with the learned potential PET-MAD, 64 runs (176 atoms): 2,245 to 7,920 s each on 4 vCPUs (AMD EPYC, Intel Xeon).", "r²SCAN relaxation, 128 runs (176 atoms): 134 to 1,519 s each on 16 vCPUs (AMD EPYC, Intel Xeon).", "HSE06 single point, 4 runs (176 atoms): 613 to 1,022 s each on 16 vCPUs (AMD EPYC, Intel Xeon)."]}